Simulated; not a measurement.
{"formula": "C6H6N4NiS2", "space_group": "P2_12_12_1", "property": "electric field gradients and quadrupole couplings", "method": {"name": "r²SCAN+rVV10", "program": "our DFT code", "known_error": "In our tests on 74 crystals, none a known magnet or with a U, 83 quadrupole couplings lay typically 10% from the measured ones, but small ones can be far off, and in four salts with nearly degenerate d orbitals Fe's Mössbauer splittings were mostly 1.6 to 3 times too large."}, "notes": ["The gradients are for atoms at rest. Vzz is the tensor's principal value of largest size. A coupling is the size of eQVzz/h, for the isotope's tabulated quadrupole moment Q (Stone, IAEA, INDC(NDS)-0833, 2021). A site's number counts its element's sites in the structure's order.", "The gradient at Ni is less sure than the known error says. In our repeats of gradients over 0.3 × 10²¹ V/m² that passed our other checks, our DFT code's and VASP's sizes differed by over a quarter at 17 of 48 sites of Ni and 12 of 44 of Ir, against 4% of all others.", "The gradients are those of the magnetic state, whose order, uneven filling of the orbitals or slight distortion can give a site a gradient or an asymmetry that the structure's symmetry forbids. Where it makes a site's atoms differ, the largest is given. An NQR line leaves out the hyperfine field of that order, which would split it.", "Our tests had no ²H, and no ¹⁴N in a molecule. Where water or a CH₃, NH₃ or NH₄ group turns, a measured coupling is an average, and can be far smaller.", "The remaining notes are on the crystal's structure and ground state.", "Without a U, the gap in r²SCAN+rVV10 of a compound with moments on an open d shell can be several times too narrow.", "r²SCAN+rVV10 can choose the wrong magnetic order, or give one to a crystal that really has none."], "caution": "The crystal's structure or ground state is in some doubt; see the notes after the results.", "values": {"sites": {"Ni": {"Vzz_1e21_V_per_m2": 4.84, "asymmetry": 0.06, "isotope": "61Ni", "quadrupole_coupling_size_MHz": 19.0, "highest_NQR_line_MHz": 9.49}, "C1": {"Vzz_1e21_V_per_m2": -3.02, "asymmetry": 0.04}, "C2": {"Vzz_1e21_V_per_m2": 2.17, "asymmetry": 0.07}, "C3": {"Vzz_1e21_V_per_m2": -3.83, "asymmetry": 0.02}, "C4": {"Vzz_1e21_V_per_m2": 2.2, "asymmetry": 0.16}, "C5": {"Vzz_1e21_V_per_m2": -3.01, "asymmetry": 0.01}, "C6": {"Vzz_1e21_V_per_m2": -3.84, "asymmetry": 0.01}, "N1": {"Vzz_1e21_V_per_m2": -3.25, "asymmetry": 0.45, "Vzz_axis": "towards a neighbouring C", "isotope": "14N", "quadrupole_coupling_size_MHz": 1.61, "highest_NQR_line_MHz": 1.38}, "N2": {"Vzz_1e21_V_per_m2": -3.27, "asymmetry": 0.52, "Vzz_axis": "towards a neighbouring C", "isotope": "14N", "quadrupole_coupling_size_MHz": 1.62, "highest_NQR_line_MHz": 1.42}, "N3": {"Vzz_1e21_V_per_m2": -5.53, "asymmetry": 0.06, "Vzz_axis": "towards a neighbouring C", "isotope": "14N", "quadrupole_coupling_size_MHz": 2.73, "highest_NQR_line_MHz": 2.09}, "N4": {"Vzz_1e21_V_per_m2": -5.59, "asymmetry": 0.08, "Vzz_axis": "towards a neighbouring C", "isotope": "14N", "quadrupole_coupling_size_MHz": 2.77, "highest_NQR_line_MHz": 2.13}, "H1": {"Vzz_1e21_V_per_m2": 2.74, "asymmetry": 0.04, "isotope": "2H", "quadrupole_coupling_size_MHz": 0.189, "highest_NQR_line_MHz": 0.144}, "H2": {"Vzz_1e21_V_per_m2": 2.71, "asymmetry": 0.02, "isotope": "2H", "quadrupole_coupling_size_MHz": 0.187, "highest_NQR_line_MHz": 0.141}, "H3": {"Vzz_1e21_V_per_m2": 2.72, "asymmetry": 0.05, "isotope": "2H", "quadrupole_coupling_size_MHz": 0.188, "highest_NQR_line_MHz": 0.144}, "H4": {"Vzz_1e21_V_per_m2": 2.71, "asymmetry": 0.03, "isotope": "2H", "quadrupole_coupling_size_MHz": 0.188, "highest_NQR_line_MHz": 0.142}, "H5": {"Vzz_1e21_V_per_m2": 2.69, "asymmetry": 0.05, "isotope": "2H", "quadrupole_coupling_size_MHz": 0.186, "highest_NQR_line_MHz": 0.142}, "H6": {"Vzz_1e21_V_per_m2": 2.69, "asymmetry": 0.03, "isotope": "2H", "quadrupole_coupling_size_MHz": 0.186, "highest_NQR_line_MHz": 0.141}, "S1": {"Vzz_1e21_V_per_m2": 21.1, "asymmetry": 0.37, "isotope": "33S", "quadrupole_coupling_size_MHz": 35.4, "highest_NQR_line_MHz": 18.1}, "S2": {"Vzz_1e21_V_per_m2": 21.2, "asymmetry": 0.4, "isotope": "33S", "quadrupole_coupling_size_MHz": 35.5, "highest_NQR_line_MHz": 18.2}}}, "structure": {"cell": {"a": 8.855, "b": 8.934, "c": 11.81}, "sites": [["Ni", "4a", 0.102, 0.1624, 0.1274], ["C", "4a", 0.0439, 0.3413, 0.3559], ["C", "4a", 0.0674, 0.5685, 0.8759], ["C", "4a", 0.0772, 0.9948, 0.629], ["C", "4a", 0.194, 0.3627, 0.6317], ["C", "4a", 0.2225, 0.8035, 0.3937], ["C", "4a", 0.248, 0.487, 0.1243], ["N", "4a", 0.0017, 0.9632, 0.1332], ["N", "4a", 0.0981, 0.7643, 0.3787], ["N", "4a", 0.1938, 0.9387, 0.6328], ["N", "4a", 0.2042, 0.366, 0.1208], ["H", "4a", 0.0694, 0.642, 0.9498], ["H", "4a", 0.0852, 0.6352, 0.7996], ["H", "4a", 0.0743, 0.3676, 0.654], ["H", "4a", 0.1573, 0.4855, 0.8839], ["H", "4a", 0.2055, 0.3053, 0.5504], ["H", "4a", 0.2573, 0.3011, 0.6959], ["S", "4a", 0.1089, 0.1711, 0.3416], ["S", "4a", 0.1025, 0.147, 0.9154]], "relaxed_in": "r²SCAN+rVV10", "starting_structure": "a measured one from the Crystallography Open Database"}, "ground_state": {"method": "r²SCAN+rVV10", "program": "our DFT code", "energy_above_hull_meV_per_atom": 266, "magnetic_order": "ferromagnetic"}, "notes_on_the_results": {"notes": ["By Löwdin's projections, N2's p orbital along the axis of Vzz holds 1.45 electrons, and the two across it 1.25 each on average; N3's p orbital along the axis of Vzz holds 1.47 electrons, and the two across it 1.17 each on average; N4's p orbital along the axis of Vzz holds 1.47 electrons, and the two across it 1.17 each on average. These counts move charge from anions to cations, so they compare only between sites with like neighbours, and to about 0.03 electron. In our tests such counts followed large changes of a gradient, but not always those of about 10%.", "The remaining notes are on the crystal's structure and ground state.", "Its volume ends 6% smaller than in the measured structure from which it began."]}, "run_times": {"this_property": ["Our DFT code, r²SCAN+rVV10 single point with electric field gradients (76 atoms, 64 k-points, spin-polarised): 2.6 min on 16 vCPUs (AMD EPYC).", "Our DFT code, r²SCAN+rVV10 single point (76 atoms, 64 k-points, spin-polarised): 4.5 min on 16 vCPUs (AMD EPYC).", "Together these used 1.9 vCPU-hours."]}}